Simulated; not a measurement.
{"formula": "CaMg2Pd4Sn", "space_group": "R-3m", "property": "orbital make-up of the electronic states", "method": {"name": "r²SCAN, with Löwdin's projections of the states", "program": "our DFT code", "known_error": "In our tests on 61 crystals, our DFT code and VASP agreed within 0.05 eV on a centre and 1 point on a share nine times in ten, but another choice of orbitals often changes a share by 10 to 60% of itself, and typically moves a centre by 0.1 eV, or by 0.3 for an early metal's d and 0.7 for a metal's p."}, "notes": ["Our DFT code projects the states on free atoms' orbitals, made orthogonal by Löwdin's method, and our own script averages over energy, so counts and shares are approximate.", "A shell's centre is the mean energy of the middle 80% of its filled states, over all its element's atoms, and its marks are the means around their 10% and 90% points. Its count includes its share of the bonds, so a formally empty shell has one too.", "Energies are from the Fermi level, and states are counted down to −12 eV, or −17 for Sn 5s and Sn 5p. A shell may have gaps between its marks, so its centre is a mean and needn't be a level. Weight in a distant band can pull a mark far out, and the centre too.", "Densities of states are of both spins, and are converged to about 5%, except beside narrow peaks and in dips. Those at the Fermi level are averaged over about 0.1 eV, so beside a steep edge they take in its tail.", "The rest of the states lies in shells that aren't named, such as most elements' outer s, or in no orbital, as between the atoms. Most metals' empty p shells aren't projected on, so their neighbours' counts and shares take in part of that weight.", "The empty d shell of Ca is projected on for the shares, and not for the counts.", "The d shell of Ca is wide enough to take in part of the neighbours' states, so its weight at the Fermi level can be too high.", "These states are calculated without spin–orbit coupling, which would split Sn 5p."], "structure": {"cell": {"a": 4.64, "c": 22.69}, "sites": [["Ca", "3a", 0, 0, 0], ["Mg", "6c", 0, 0, 0.25], ["Pd", "6c", 0, 0, 0.1303], ["Pd", "6c", 0, 0, 0.3818], ["Sn", "3b", 0, 0, 0.5]], "relaxed_in": "r²SCAN", "starting_structure": "a calculated one from the Alexandria database"}, "values": {"filled_shells": {"Pd 4d": {"electrons_per_atom": 9.6, "centre_eV": -3.15, "lower_mark_eV": -4.3, "upper_mark_eV": -2.0}, "Sn 5s": {"electrons_per_atom": 1.4, "centre_eV": -8.22, "lower_mark_eV": -9.5, "upper_mark_eV": -2.6}, "Sn 5p": {"electrons_per_atom": 3.2, "centre_eV": -3.5, "lower_mark_eV": -5.7, "upper_mark_eV": -0.4}}, "states_at_the_fermi_level_per_eV_per_atom": 0.32, "mean_states_per_eV_per_atom_in_ranges_from_the_fermi_level": {"−1.5 to 0 eV": 0.36, "−0.3 to 0 eV": 0.38, "0 to 0.3 eV": 0.29, "0 to 1.5 eV": 0.3}, "shares_at_the_fermi_level_percent": {"Pd 4d": 28, "Sn 5p": 21, "Ca 3d": 10, "Sn 5s": 2, "the rest": 39}, "states_at_the_fermi_level_per_eV_per_atom_of_its_element": {"Ca 3d": 0.27, "Pd 4d": 0.18, "Sn 5s": 0.056, "Sn 5p": 0.54}}, "ground_state": {"method": "r²SCAN", "program": "our DFT code", "energy_above_hull_meV_per_atom": 94, "magnetic_order": "none"}, "notes_on_the_results": {"notes": ["Within 1.5 eV of the Fermi level the density of states, per eV and atom and averaged over about 0.1 eV, is highest (0.55) at −0.65 eV. It stays above half of that from −0.88 to +0.28 eV. Within 1.5 eV of the Fermi level it is lowest (0.21) at −1.45 eV."]}, "run_times": {"this_property": ["Our DFT code, r²SCAN single point with density of states, 2 runs (8 atoms, 9×9×9 k-mesh, 17×17×17 k-mesh for the density of states): 21 to 22 s each on 16 vCPUs (AMD EPYC).", "Of these, the runs added for the analysis of the shells (methods run: r²SCAN) used 5.9 vCPU-minutes.", "Of these, the runs added for the analysis of the Fermi level (methods run: r²SCAN) used 5.6 vCPU-minutes.", "A calculation may also rest on runs that weren't added for it."]}}